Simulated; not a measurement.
{"layers_of": "NH", "formula": "HN", "series": "Only the coverage changes.", "face": "Rh(211)", "about": "Part of a network of reactions for the thermal atomic layer deposition of Rh on itself. The slab was cut from the crystal at rev-vdW-DF2's lattice (a = 3.811 Å), and is 8.4 Å thick, with its lowest 50% of atoms held. It has (111) terraces three atoms wide, between (100) steps. In rev-vdW-DF2's tests of this slab with Cl, CO and an adatom, a finer k-mesh than the energies' moved an energy of adsorption by up to 0.02 eV (1.3%), a wider cell (where the site was the same) by 0.006 eV (0.4%), and more held layers by 0.03 eV (1.7%), where the percentages are of those energies' mean size. The clean slab has no moment in rev-vdW-DF2, but r²SCAN+rVV10 has a magnetic state that is 2 meV an atom lower, which isn't used.", "method": "Plane-wave PAW DFT in our DFT code. rev-vdW-DF2 made the structures and vibrations, from starts that learned potentials proposed, and r²SCAN+rVV10, optB88-vdW and RPBE are single points on those structures. optB88-vdW is close kin to rev-vdW-DF2, so their agreement shows little. RPBE has no dispersion, so it binds large fragments too weakly, to the slab and to each other. A star marks what is adsorbed. Energies are electronic, with no zero-point energy unless they say so. PET-MAD ran with D3 dispersion. The slab is Rh72, with its lowest 36 atoms held, in a cell of 1.07 nm² by 25 Å, with a dipole correction. Its k-mesh is 2×2 shifted for structures and 3×3 for energies, which are extrapolated from a Gaussian smearing of 0.2 eV. Each energy had a search for lower electronic states. rev-vdW-DF2's also tested for a magnet, and the other methods have spin only where it found one. Each layer is the lowest that was found with every copy whole and touching the slab, and with no atom of the slab over about 1.8 Å from its site. It has to repeat with the cell, so an order that doesn't fit is missed. Copies may not come within bonding distance, of about 1.25 single bonds, except by metal, Si or B atoms, or as bare P. Nothing here tests a layer against breaking up, or against a compound of the film.", "known_errors": ["Against 9 binding energies of H, O and small molecules on Ru, Rh and Ir, derived from measurements, the mean absolute error was 0.33 eV (29% of the mean size) in rev-vdW-DF2, 0.49 (43%) in r²SCAN+rVV10, 0.33 (29%) in optB88-vdW and 0.29 (25%) in RPBE. In rev-vdW-DF2, all of them were too strong. RPBE's error is mostly that of NH₃ and two alkanes, which it binds too weakly or not at all. In rev-vdW-DF2, 7 differences between them of over 0.2 eV (0.61 on average) were 25% off, and 100% had the right sign. So rev-vdW-DF2 missed our pass mark (0.2 eV and 25%, with differences under 50% off and 85% right in sign). Trends between faces are barely tested. No measured case had a halogen, a precursor or a large ligand, or was on Mo or a compound.", "Against the 7 densest layers seen in vacuum on Ru and Rh, the mean absolute error was 0.10 of a layer (17% of the mean size) in rev-vdW-DF2, 0.14 (23%) in r²SCAN+rVV10, 0.10 (17%) in optB88-vdW and 0.08 (14%) in RPBE. Ours end where one more molecule binds by under 30 kT, partly at assumed temperatures, and Cl's and Br's were 56% and 31% too dense in rev-vdW-DF2, though slow sticking may limit the measured ones. Against 2 measured falls of binding with coverage on Ru, the mean absolute error was 0.18 eV (41% of the mean size) in rev-vdW-DF2, 0.15 (34%) in r²SCAN+rVV10, 0.18 (40%) in optB88-vdW and 0.07 (16%) in RPBE. So rev-vdW-DF2 met our pass mark (20% in the layers, and 0.2 eV and 50% in the falls). No measured case was of a large ligand, or on Mo or a compound.", "For 42 random fragments and faces, a search twice as long from another seed differed by 0.010 eV a copy on average over 216 counts (4% of their mean change with coverage), and 0.24 at worst, where no atom of the slab had moved by over 0.8 Å. Where one had, it was 0.037 eV a copy on average over 69 counts (11% of their mean change with coverage), and 0.23 at worst.", "In 54 random cases with no spin in the narrower cells, VASP's r²SCAN+rVV10 gave the changes in a copy's mean energy with coverage within 0.011 eV of this program's on average (2.4% of their mean size), and 0.05 eV at worst."], "search": "At each count the learned potential PET-MAD began 64 to 96 relaxations, of ordered and random arrangements and of changes to the lowest. Another learned potential also ranked the lowest, with short anneals. DFT relaxed up to 5 of each count, and a lower one may exist.", "reaction": "NH3(g) → NH* + H2(g)", "how_to_read": "A further copy's energy is the mean for those added since the row before. Structures have z from the clean slab's highest atom. Distances between copies leave out H. Only the last listed copy vibrates, with everything else still, and it needn't be a typical one.", "clean_face_in_rev-vdW-DF2": {"sides_Å": [[10.44, 0.0], [-2.09, 10.23]], "repeats_of_its_smallest_cell": 6, "work_function_eV": 5.15, "highest_atoms_Å": "Rh 5.91 0.85 -2.24; Rh 5.91 9.37 -2.24; Rh 3.82 2.55 -2.24; Rh 8.00 7.67 -2.24; Rh -0.35 5.96 -2.24; Rh 1.74 4.26 -2.24; Rh 0.00 8.52 -1.37; Rh 2.08 6.82 -1.37; Rh 0.00 0.00 -1.37; Rh 4.17 5.11 -1.37; Rh 6.26 3.41 -1.37; Rh 8.35 1.70 -1.37; Rh 2.43 9.36 -0.72; Rh 4.51 7.66 -0.72; Rh 2.43 0.84 -0.72; Rh 6.60 5.95 -0.72; Rh 8.69 4.25 -0.72; Rh 0.34 2.55 -0.72; Rh 4.83 1.66 0.00; Rh 6.92 -0.05 0.00; Rh 2.75 3.36 0.00; Rh 6.92 8.48 0.00; Rh -1.43 6.77 0.00; Rh 0.66 5.07 0.00"}, "layers": [{"copies": 1, "per_nm²": 0.9, "each_further_copy_eV": {"rev-vdW-DF2": -0.24, "r²SCAN+rVV10": -0.25, "optB88-vdW": -0.23, "RPBE": 0.25, "range": "0.50 eV, 206% of their mean size (0.02 eV without RPBE)", "signs": "differ, but only by RPBE's"}, "in_rev-vdW-DF2": {"copies_by_their_bonds": {"N to 3 Rh": 1}, "bonds_to_the_slab_Å": {"N–Rh": "1.97 to 1.99"}, "mean_bader_charge_e": -0.52, "work_function_eV": 4.89, "largest_move_of_a_slab_atom_Å": 0.1, "the_last_copy's_wavenumbers_cm-1": "392 423 516 683 720 3322", "structure_Å": "N 3.16 10.26 0.95; H 2.95 10.00 1.92"}}, {"copies": 4, "per_nm²": 3.7, "each_further_copy_eV": {"rev-vdW-DF2": -0.16, "r²SCAN+rVV10": -0.19, "optB88-vdW": -0.14, "RPBE": 0.38, "range": "0.57 eV, 262% of their mean size (0.05 eV without RPBE)", "signs": "differ, but only by RPBE's"}, "mean_of_all_copies_eV": {"rev-vdW-DF2": -0.18, "r²SCAN+rVV10": -0.2, "optB88-vdW": -0.17, "RPBE": 0.35}, "in_rev-vdW-DF2": {"copies_by_their_bonds": {"N to 3 Rh": 3, "N to 4 Rh": 1}, "bonds_to_the_slab_Å": {"N–Rh": "1.96 to 2.14"}, "to_the_nearest_other_copy_Å": "3.90 to 4.16", "mean_bader_charge_e": -0.55, "work_function_eV": 4.25, "largest_move_of_a_slab_atom_Å": 0.15, "the_last_copy_is_bonded": "N to 3 Rh", "the_last_copy's_wavenumbers_cm-1": "372 420 523 659 699 3332", "structure_Å": "N 0.63 7.16 0.19; H 1.00 7.62 1.03; N 7.26 6.83 0.95; H 7.02 6.55 1.91; N 1.06 3.37 0.95; H 0.84 3.07 1.91; N 3.21 10.32 1.00; H 3.00 10.07 1.98"}}, {"copies": 6, "per_nm²": 5.6, "each_further_copy_eV": {"rev-vdW-DF2": 0.02, "r²SCAN+rVV10": -0.01, "optB88-vdW": 0.06, "RPBE": 0.65, "range": "0.66 eV, 357% of their mean size (0.07 eV without RPBE)", "signs": "too near zero to tell"}, "mean_of_all_copies_eV": {"rev-vdW-DF2": -0.12, "r²SCAN+rVV10": -0.14, "optB88-vdW": -0.09, "RPBE": 0.45}, "in_rev-vdW-DF2": {"copies_by_their_bonds": {"N to 3 Rh": 3, "N to 4 Rh": 3}, "bonds_to_the_slab_Å": {"N–Rh": "1.97 to 2.16"}, "to_the_nearest_other_copy_Å": "3.89", "mean_bader_charge_e": -0.57, "work_function_eV": 3.95, "largest_move_of_a_slab_atom_Å": 0.17, "the_last_copy_is_bonded": "N to 3 Rh", "the_last_copy's_wavenumbers_cm-1": "413 432 544 648 702 3357", "structure_Å": "N 1.04 3.40 1.00; H 0.80 3.11 1.96; N 7.30 6.81 1.00; H 7.06 6.52 1.96; N 9.00 0.37 0.20; H 9.38 0.84 1.03; N 4.82 3.78 0.20; H 5.20 4.25 1.03; N 0.65 7.18 0.20; H 1.03 7.65 1.03; N 5.21 -0.01 1.00; H 4.98 -0.30 1.96"}}, {"copies": 8, "per_nm²": 7.5, "each_further_copy_eV": {"rev-vdW-DF2": 0.5, "r²SCAN+rVV10": 0.49, "optB88-vdW": 0.5, "RPBE": 1.1, "range": "0.61 eV, 94% of their mean size (0.01 eV without RPBE)", "signs": "agree"}, "mean_of_all_copies_eV": {"rev-vdW-DF2": 0.04, "r²SCAN+rVV10": 0.02, "optB88-vdW": 0.06, "RPBE": 0.61}, "in_rev-vdW-DF2": {"copies_by_their_bonds": {"N to 3 Rh": 4, "N to 4 Rh": 4}, "bonds_to_the_slab_Å": {"N–Rh": "1.96 to 2.19"}, "to_the_nearest_other_copy_Å": "2.88 to 3.88", "mean_bader_charge_e": -0.57, "work_function_eV": 3.67, "largest_move_of_a_slab_atom_Å": 0.24, "the_last_copy_is_bonded": "N to 4 Rh", "the_last_copy's_wavenumbers_cm-1": "358 370 468 789 850 3306", "structure_Å": "N 9.34 5.05 1.03; H 9.11 4.76 1.98; N 3.08 10.16 1.02; H 2.84 9.87 1.98; N 8.92 0.43 0.20; H 9.33 0.91 1.01; N 2.66 5.54 0.19; H 3.07 6.02 1.01; N 5.79 7.09 0.79; H 5.60 6.86 1.78; N 1.61 1.98 0.79; H 1.42 1.74 1.78; N -1.37 8.83 0.20; H -0.98 9.32 1.01; N 4.89 3.72 0.19; H 5.29 4.21 1.01"}}, {"copies": 10, "per_nm²": 9.4, "each_further_copy_eV": {"rev-vdW-DF2": 0.75, "r²SCAN+rVV10": 0.77, "optB88-vdW": 0.72, "RPBE": 1.14, "range": "0.42 eV, 50% of their mean size (0.05 eV without RPBE)", "signs": "agree"}, "mean_of_all_copies_eV": {"rev-vdW-DF2": 0.18, "r²SCAN+rVV10": 0.17, "optB88-vdW": 0.19, "RPBE": 0.72}, "in_rev-vdW-DF2": {"copies_by_their_bonds": {"N to 3 Rh": 6, "N to 4 Rh": 2, "N to 2 Rh": 2}, "bonds_to_the_slab_Å": {"N–Rh": "1.91 to 2.19"}, "to_the_nearest_other_copy_Å": "2.84 to 3.21", "mean_bader_charge_e": -0.53, "work_function_eV": 3.76, "largest_move_of_a_slab_atom_Å": 0.33, "the_last_copy_is_bonded": "N to 3 Rh", "the_last_copy's_wavenumbers_cm-1": "416 476 563 778 817 3255", "structure_Å": "N 7.91 5.33 0.84; H 7.70 5.06 1.81; N 0.64 7.25 0.18; H 1.06 7.73 0.99; N 3.72 0.21 0.81; H 3.51 -0.03 1.79; N 6.94 2.12 0.17; H 7.37 2.60 0.98; N 4.77 5.95 0.27; H 4.46 5.74 1.23; N 8.33 8.18 1.57; H 7.94 7.73 2.42; N 5.23 8.63 1.10; H 4.95 8.36 2.05; N 1.02 3.53 1.06; H 0.82 3.25 2.03; N 4.34 3.14 1.43; H 5.05 3.88 1.57; N 0.63 0.76 0.27; H 0.42 0.36 1.19"}}, {"copies": 12, "per_nm²": 11.2, "each_further_copy_eV": {"rev-vdW-DF2": 1.01, "r²SCAN+rVV10": 0.95, "optB88-vdW": 1.01, "RPBE": 1.7, "range": "0.75 eV, 64% of their mean size (0.06 eV without RPBE)", "signs": "agree"}, "mean_of_all_copies_eV": {"rev-vdW-DF2": 0.32, "r²SCAN+rVV10": 0.3, "optB88-vdW": 0.33, "RPBE": 0.88}, "in_rev-vdW-DF2": {"copies_by_their_bonds": {"N to 3 Rh": 6, "N to 4 Rh": 4, "N to 2 Rh": 2}, "bonds_to_the_slab_Å": {"N–Rh": "1.96 to 2.25"}, "to_the_nearest_other_copy_Å": "2.68 to 3.09", "mean_bader_charge_e": -0.54, "work_function_eV": 3.72, "largest_move_of_a_slab_atom_Å": 0.36, "the_last_copy_is_bonded": "N to 4 Rh", "the_last_copy's_wavenumbers_cm-1": "339 404 492 831 883 3296", "structure_Å": "N 3.75 8.82 0.80; H 3.55 8.56 1.78; N -0.44 3.73 0.81; H -0.65 3.45 1.78; N 1.59 1.99 0.83; H 1.34 1.75 1.80; N 3.73 0.33 0.81; H 3.56 0.09 1.79; N 7.93 5.43 0.80; H 7.73 5.18 1.78; N 6.92 2.09 0.21; H 7.34 2.60 1.00; N -1.84 8.35 1.47; H -1.20 9.17 1.41; N 9.12 0.33 0.22; H 9.50 0.86 1.01; N 5.80 7.07 0.81; H 5.57 6.81 1.78; N 0.76 7.28 0.20; H 1.18 7.75 1.01; N 2.20 4.84 1.63; H 1.75 4.32 2.41; N 4.74 3.90 0.23; H 5.15 4.39 1.03"}}, {"copies": 14, "per_nm²": 13.1, "each_further_copy_eV": {"rev-vdW-DF2": 1.24, "r²SCAN+rVV10": 1.19, "optB88-vdW": 1.31, "RPBE": 2.02, "range": "0.83 eV, 58% of their mean size (0.12 eV without RPBE)", "signs": "agree"}, "mean_of_all_copies_eV": {"rev-vdW-DF2": 0.45, "r²SCAN+rVV10": 0.42, "optB88-vdW": 0.47, "RPBE": 1.04}, "in_rev-vdW-DF2": {"copies_by_their_bonds": {"N to 3 Rh": 8, "N to 4 Rh": 4, "N to 2 Rh": 2}, "bonds_to_the_slab_Å": {"N–Rh": "1.93 to 2.20"}, "to_the_nearest_other_copy_Å": "2.56 to 2.77", "mean_bader_charge_e": -0.54, "work_function_eV": 3.39, "largest_move_of_a_slab_atom_Å": 0.38, "the_last_copy_is_bonded": "N to 4 Rh", "the_last_copy's_wavenumbers_cm-1": "345 440 494 822 916 3289", "structure_Å": "N 2.74 5.55 0.26; H 3.17 6.06 1.05; N 9.01 0.43 0.26; H 9.44 0.95 1.05; N 1.67 2.04 0.83; H 1.47 1.80 1.80; N 5.84 7.15 0.83; H 5.64 6.91 1.80; N 7.57 2.88 -0.13; H 7.31 2.56 0.86; N 1.31 7.99 -0.13; H 1.05 7.68 0.86; N 0.14 6.56 1.64; H -0.21 6.13 2.52; N 6.40 1.45 1.64; H 6.05 1.02 2.52; N -0.41 3.69 0.88; H -0.69 3.39 1.82; N 3.77 8.81 0.88; H 3.48 8.50 1.82; N 7.88 5.45 0.88; H 7.63 5.11 1.82; N 3.70 0.34 0.88; H 3.46 0.00 1.82; N 4.89 3.80 0.27; H 5.31 4.32 1.05; N -1.37 8.91 0.27; H -0.95 9.43 1.05"}}, {"copies": 16, "per_nm²": 15.0, "each_further_copy_eV": {"rev-vdW-DF2": 1.25, "r²SCAN+rVV10": 1.23, "optB88-vdW": 1.23, "RPBE": 1.72, "range": "0.49 eV, 36% of their mean size (0.02 eV without RPBE)", "signs": "agree"}, "mean_of_all_copies_eV": {"rev-vdW-DF2": 0.55, "r²SCAN+rVV10": 0.52, "optB88-vdW": 0.56, "RPBE": 1.13}, "in_rev-vdW-DF2": {"copies_by_their_bonds": {"N to 3 Rh": 10, "N to 2 Rh": 4, "N to 4 Rh": 2}, "bonds_to_the_slab_Å": {"N–Rh": "1.93 to 2.12"}, "to_the_nearest_other_copy_Å": "2.58 to 2.85", "mean_bader_charge_e": -0.51, "work_function_eV": 3.5, "largest_move_of_a_slab_atom_Å": 0.62, "the_last_copy_is_bonded": "N to 2 Rh", "the_last_copy's_wavenumbers_cm-1": "268 446 513 773 847 3235", "structure_Å": "N 4.88 3.85 0.24; H 5.29 4.35 1.04; N 9.69 1.16 -0.07; H 9.50 0.83 0.92; N -0.38 3.79 0.94; H -0.69 3.42 1.85; N 6.54 9.87 1.73; H 6.25 9.41 2.61; N 5.87 7.11 0.86; H 5.61 6.81 1.81; N 3.79 8.91 0.94; H 3.48 8.53 1.85; N 3.71 0.36 0.86; H 3.47 0.04 1.81; N 1.70 2.00 0.86; H 1.44 1.70 1.81; N 0.01 6.67 1.73; H -0.38 6.29 2.61; N 3.42 6.28 -0.07; H 3.23 5.95 0.92; N -1.38 8.96 0.24; H -0.97 9.46 1.04; N 2.36 4.76 1.73; H 2.06 4.29 2.61; N 1.29 8.02 -0.07; H 1.00 7.76 0.92; N 7.55 2.91 -0.07; H 7.27 2.65 0.92; N 7.88 5.47 0.86; H 7.64 5.16 1.81; N 6.28 1.56 1.73; H 5.89 1.18 2.61"}}, {"copies": 18, "per_nm²": 16.9, "each_further_copy_eV": {"rev-vdW-DF2": 1.84, "r²SCAN+rVV10": 1.84, "optB88-vdW": 1.86, "RPBE": 2.41, "range": "0.57 eV, 29% of their mean size (0.02 eV without RPBE)", "signs": "agree"}, "mean_of_all_copies_eV": {"rev-vdW-DF2": 0.69, "r²SCAN+rVV10": 0.67, "optB88-vdW": 0.71, "RPBE": 1.27}, "in_rev-vdW-DF2": {"copies_by_their_bonds": {"N to 3 Rh": 12, "N to 2 Rh": 6}, "bonds_to_the_slab_Å": {"N–Rh": "1.92 to 1.98"}, "to_the_nearest_other_copy_Å": "2.57 to 2.69", "mean_bader_charge_e": -0.49, "work_function_eV": 3.53, "largest_move_of_a_slab_atom_Å": 0.48, "the_last_copy_is_bonded": "N to 3 Rh", "the_last_copy's_wavenumbers_cm-1": "563 567 580 1037 1108 2730", "structure_Å": "N 3.37 6.26 -0.05; H 3.15 5.99 0.95; N 5.86 7.18 0.89; H 5.59 6.85 1.83; N 7.95 5.48 0.89; H 7.68 5.14 1.83; N 2.21 4.84 1.76; H 1.86 4.40 2.63; N 6.39 1.43 1.76; H 6.03 0.99 2.63; N 1.69 2.07 0.89; H 1.42 1.73 1.83; N 3.78 0.37 0.89; H 3.50 0.03 1.83; N 3.78 8.89 0.89; H 3.51 8.55 1.83; N -0.40 3.77 0.89; H -0.68 3.44 1.83; N 8.47 8.25 1.76; H 8.12 7.81 2.63; N 9.63 1.15 -0.04; H 9.41 0.88 0.95; N 1.28 7.96 -0.04; H 1.06 7.69 0.95; N 0.12 6.54 1.76; H -0.23 6.11 2.63; N 6.38 9.95 1.76; H 6.03 9.52 2.63; N -0.80 9.67 -0.05; H -1.02 9.40 0.95; N 5.46 4.55 -0.04; H 5.24 4.28 0.95; N 4.30 3.13 1.76; H 3.94 2.70 2.63; N 7.55 2.85 -0.05; H 7.33 2.58 0.95"}}], "denser_layers": "With 19 copies PET-MAD's relaxations left no such layer: two copies came within bonding distance (32 starts). DFT didn't try that count. So the last row is where the search ended, and a real layer may saturate before or after it.", "whether_the_methods_agree_on_further_copies": {"margin_eV": 0.05, "on_each_member's_sign": {"agree": 6, "disagree": 2, "too_close_to_tell": 1}, "on_each_pair's_order": {"agree": 33, "disagree": 0, "too_close_to_tell": 3}}, "run_times": ["a search for a fragment's layers with the learned potential PET-MAD (120 atoms): 2,578 s on 16 vCPUs (AMD EPYC).", "anneals by molecular dynamics, and relaxations with a learned potential, and not DFT, 9 runs (74 to 108 atoms): 79 to 119 s each on one shared H100.", "relaxations with a learned potential, and not DFT, 9 runs (74 to 108 atoms): 1 s each on one shared H100.", "rev-vdW-DF2 relaxation of a slab in our DFT code, 39 runs (72 to 108 atoms): 34 to 215 s each on 16 vCPUs (AMD EPYC).", "rev-vdW-DF2 single point on a slab in our DFT code, with a search for lower electronic states, 11 runs (72 to 108 atoms): 25 to 800 s each on 16 vCPUs (AMD EPYC).", "r²SCAN+rVV10 single point on a slab in our DFT code, with a search for lower electronic states, 10 runs (72 to 108 atoms): 122 to 360 s each on 16 vCPUs (AMD EPYC).", "optB88-vdW single point on a slab in our DFT code, with a search for lower electronic states, 10 runs (72 to 108 atoms): 38 to 213 s each on 16 vCPUs (AMD EPYC).", "RPBE single point on a slab in our DFT code, with a search for lower electronic states, 10 runs (72 to 108 atoms): 29 to 82 s each on 16 vCPUs (AMD EPYC, Intel Xeon).", "rev-vdW-DF2 force constants of an adsorbate by finite differences in our DFT code, 9 runs (74 to 108 atoms): 270 to 449 s each on 16 vCPUs (AMD EPYC)."]}